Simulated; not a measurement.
{"formula": "Sr3MoO6", "space_group": "P2_1/c", "property": "point defect", "of": {"defect": "O vacancy", "site_is_one_of": [["O", "4e", 0.1805, 0.0465, 0.2828], ["O", "4e", 0.2752, 0.6727, 0.0449], ["O", "4e", 0.3989, 0.2369, 0.0646]]}, "method": {"name": "DD-RSH-CAM supercell at one k-point, with the atoms held where r²SCAN left them after a search in PBEsol, and corrected for its size", "program": "VASP 6.6.1, with our DFT code for the band gap and the permittivities, and pydefect 0.10.1 for the correction", "known_error": "Seven anion vacancies' levels were 0.2 eV from measured ones on average."}, "notes": ["Charges from +2 to 0 were calculated, in a supercell of 80 atoms whose images lie 11.6 Å apart. There, at one mean-value k-point, away from Γ, VASP relaxed six defect structures with PBEsol, and then, with r²SCAN, the best at each charge that the defect held. A relaxation stops, often at its first step in the second functional, once it is predicted to gain under 4 meV more in the first or 8 meV in the second, and that gain is counted. One that runs out of steps may have up to 50 meV left. The size correction (after Kumagai and Oba) uses a static permittivity of 21 to 29 by axis.", "VASP then ran DD-RSH-CAM on three of the defect's structures and on the perfect cell, with the atoms held. Those are the states that were stable in r²SCAN or might become so, and the hybrid hasn't tested any other charge. The valence-band top is the perfect cell's highest level, moved by r²SCAN's step from its k-point to the true top, and the gap of 4.9 eV is DD-RSH-CAM's by our DFT code. DD-RSH-CAM's share of exact exchange falls from 100% at short range to 24% at long range, which is the inverse of the crystal's electronic permittivity, and is half way between at 0.3 Å. Where a band edge is made of d levels whose shell isn't full, DD-RSH-CAM's gap can be far too wide: by 1 to 3 eV in the monoxides from MnO to NiO (Liu et al., 2020, J. Phys.: Condens. Matter 32, 015502). In our tests it is 0.7 eV too wide in TiO₂, whose shell is empty, and in LiCoO₂, whose cobalt has no moment, it is 6.5 eV where HSE06 gives 4.2.", "The remaining notes are on the crystal's structure and ground state.", "The gap in r²SCAN is typically 20 to 30% too narrow, by our tests."], "caution": "Some of these results are doubtful; see the notes after them.", "structure": {"cell": {"a": 5.809, "b": 6.07, "c": 10.154, "beta": 124.84}, "sites": [["Sr", "2a", 0, 0, 0], ["Sr", "4e", 0.2598, 0.0532, 0.7453], ["Mo", "2d", 0.5, 0, 0.5], ["O", "4e", 0.1805, 0.0465, 0.2828], ["O", "4e", 0.2752, 0.6727, 0.0449], ["O", "4e", 0.3989, 0.2369, 0.0646]], "relaxed_in": "r²SCAN", "starting_structure": "a calculated one from the Alexandria database"}, "values": {"host_band_gap_eV": 4.94, "stable_charges": [2, 1, 0], "further_charges_may_be_stable": true, "transition_levels": [{"charges": "+2/+1", "above_valence_band_eV": 3.65, "below_conduction_band_eV": 1.29}, {"charges": "+1/0", "above_valence_band_eV": null, "below_conduction_band_eV": null}]}, "ground_state": {"method": "r²SCAN", "program": "our DFT code", "energy_above_hull_meV_per_atom": 13, "magnetic_order": "none"}, "notes_on_the_results": {"notes": ["From another starting structure this defect rearranged the whole cell, so a lower form exists, its energies are upper limits, and its levels may be wrong.", "As the Fermi level rises through the gap, the defect's charge goes from +2 to +1, then 0. (+2/+1) lies 3.65 eV above the valence-band top and 1.29 eV below the conduction-band bottom. (+1/0) isn't settled: at a charge of 0, a further electron may well be held like the one before it, but this method can't show by how much. It isn't known whether the defect can turn negative.", "Counting from the valence-band top, the study from r²SCAN's energies, in HSE06's gap of 3.7 eV, has (+2/+1) at 2.55 eV; (+1/0) not settled. That puts (+2/+1) 1.14 eV below HSE06's conduction-band bottom. That study's energy at a charge of +1 isn't plain r²SCAN's, whose self-interaction tends to spread a carrier. The trapped electron's energy is taken from its orbital, as calculated in the same structure without that carrier.", "At a charge of +2, its nearest Mo (at first 1.93 Å away) moves about 0.2 Å outwards. At a charge of +1, with one unpaired electron and 87% of the atoms' spin on one Mo, its nearest Mo (at first 1.93 Å away) moves about 0.25 Å outwards.", "With self-interaction taken out, the study in r²SCAN traps an electron 1.14 eV from the conduction-band bottom, at a charge of +1. Methods can differ by half an eV or more on such a carrier, even on one structure.", "It didn't settle on every site, so a lower one may have been missed.", "The remaining notes are on the crystal's structure and ground state.", "The crystal lies 13 meV per atom above another structure of this formula, one built by analogy with a form of Sr₃WO₆, in space group P1."]}, "run_times": {"this_property": ["Our DFT code, r²SCAN DFPT permittivity and Born charges with their ground state (20 atoms, 60 k-points, further k-points of its own for the field's response): 31 s on 16 vCPUs (AMD EPYC).", "Our DFT code, RPA@r²SCAN dielectric matrix at one q-point with its ground state (20 atoms, 2 k-points, 1,226 empty bands, 150 eV screening cutoff): 31 s on 16 vCPUs (AMD EPYC).", "Our DFT code, DD-RSH-CAM single point (20 atoms, 36 k-points): 96 s on 16 vCPUs (AMD EPYC).", "Our DFT code, DD-RSH-CAM's screened stand-in single point with band energies (20 atoms, 36 k-points, bands at 5 k-points): 2.6 min on 16 vCPUs (AMD EPYC).", "Our DFT code, r²SCAN single point (20 atoms, 36 k-points): 10 s on 4 vCPUs (AMD EPYC).", "Our DFT code, HSE06 single point with band energies (20 atoms, 36 k-points, bands at 5 k-points): 2.2 min on 16 vCPUs (AMD EPYC).", "Our DFT code, r²SCAN single point with band energies (20 atoms, 64 k-points, bands at 4 k-points): 16 s on 4 vCPUs (AMD EPYC).", "Our DFT code, r²SCAN DFPT Γ-point phonons, permittivity and Born charges with their ground state (20 atoms, 60 k-points, further k-points of its own for the field's response): 72 s on 16 vCPUs (AMD EPYC).", "pydefect, finite-size charge corrections, 13 runs: 1 to 3 s each on 4 vCPUs, summing to 26 s.", "Its runs, timed or not, include those on the perfect crystal, and the semilocal search for the defect's structures."]}}